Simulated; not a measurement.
{"formula": "Sr2Pd12Si7", "space_group": "P-6", "property": "orbital make-up of the electronic states", "method": {"name": "r²SCAN, with Löwdin's projections of the states", "program": "our DFT code", "known_error": "In our tests on 61 crystals, our DFT code and VASP agreed within 0.05 eV on a centre and 1 point on a share nine times in ten, but another choice of orbitals often changes a share by 10 to 60% of itself, and typically moves a centre by 0.1 eV, or by 0.3 for an early metal's d and 0.7 for a metal's p."}, "notes": ["Our DFT code projects the states on free atoms' orbitals, made orthogonal by Löwdin's method, and our own script averages over energy, so counts and shares are approximate.", "A shell's centre is the mean energy of the middle 80% of its filled states, over all its element's atoms, and its marks are the means around their 10% and 90% points. Its count includes its share of the bonds, so a formally empty shell has one too.", "Energies are from the Fermi level, and states are counted down to −12 eV, or −17 for Si 3p. A shell may have gaps between its marks, so its centre is a mean and needn't be a level. Weight in a distant band can pull a mark far out, and the centre too.", "Densities of states are of both spins, and are converged to about 5%, except beside narrow peaks and in dips. Those at the Fermi level are averaged over about 0.1 eV, so beside a steep edge they take in its tail.", "The rest of the states lies in shells that aren't named, such as most elements' outer s, or in no orbital, as between the atoms. Most metals' empty p shells aren't projected on, so their neighbours' counts and shares take in part of that weight.", "The empty d shell of Sr is projected on for the shares, and not for the counts.", "The d shell of Sr is wide enough to take in part of the neighbours' states, so its weight at the Fermi level can be too high."], "structure": {"cell": {"a": 10.025, "c": 3.869}, "sites": [["Sr", "1a", 0, 0, 0], ["Sr", "1d", "1/3", "2/3", 0.5], ["Pd", "3j", 0.1044, 0.3943, 0], ["Pd", "3j", 0.3972, 0.2146, 0], ["Pd", "3k", 0.0488, 0.7689, 0.5], ["Pd", "3k", 0.5351, 0.1013, 0.5], ["Si", "1e", "2/3", "1/3", 0], ["Si", "3j", 0.0664, 0.6208, 0], ["Si", "3k", 0.2682, 0.0413, 0.5]], "relaxed_in": "r²SCAN", "starting_structure": "a calculated one from the Alexandria database"}, "values": {"filled_shells": {"Pd 4d": {"electrons_per_atom": 9.3, "centre_eV": -3.75, "lower_mark_eV": -5.7, "upper_mark_eV": -2.0}, "Si 3p": {"electrons_per_atom": 2.9, "centre_eV": -3.82, "lower_mark_eV": -6.1, "upper_mark_eV": -0.5}}, "states_at_the_fermi_level_per_eV_per_atom": 0.45, "mean_states_per_eV_per_atom_in_ranges_from_the_fermi_level": {"−1.5 to 0 eV": 0.4, "−0.3 to 0 eV": 0.5, "0 to 0.3 eV": 0.31, "0 to 1.5 eV": 0.35}, "shares_at_the_fermi_level_percent": {"Si 3p": 37, "Pd 4d": 35, "Sr 4d": 13, "the rest": 15}, "states_at_the_fermi_level_per_eV_per_atom_of_its_element": {"Sr 4d": 0.61, "Pd 4d": 0.28, "Si 3p": 0.5}}, "ground_state": {"method": "r²SCAN", "program": "our DFT code", "energy_above_hull_meV_per_atom": 12, "magnetic_order": "none"}, "notes_on_the_results": {"notes": ["Within 1.5 eV of the Fermi level the density of states, per eV and atom and averaged over about 0.1 eV, is highest (0.53) at −0.05 eV. Within 1.5 eV of the Fermi level it is lowest (0.25) at +0.40 eV."]}, "run_times": {"this_property": ["Our DFT code, r²SCAN single point with density of states, 2 runs (21 atoms, 144 k-points, 1,088-point k-mesh for the density of states): 90 s to 2.6 min each on 16 vCPUs.", "Of these, the runs added for the analysis of the shells (methods run: r²SCAN) used 41 vCPU-minutes.", "Of these, the runs added for the analysis of the Fermi level (methods run: r²SCAN) used 24 vCPU-minutes.", "A calculation may also rest on runs that weren't added for it."]}}